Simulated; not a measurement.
{"formula": "C24H23BrO3", "space_group": "P1", "property": "effective masses", "method": {"name": "r²SCAN+rVV10 without spin–orbit coupling or phonons, as the bare bands' conductivity masses, averaged over each edge's carriers at 300 K", "program": "The DFT code and BoltzTraP2 26.3.1"}, "notes": ["A carrier's mass is the harmonic mean over directions.", "The distance to the next band is the least at one k-point, among the states within 0.1 eV of the edge.", "A density-of-states mass gives the effective density of states at 300 K, and can lie under the conductivity mass where a band isn't parabolic.", "Values are capped at 50 mₑ. A heavier mass is only rough, and the interpolation's noise can make it far too light.", "Coordinates of k are in the reciprocal axes of the conventional cell.", "The remaining notes are on the crystal's structure and ground state.", "In a crystal of molecules, the gap in r²SCAN+rVV10 was typically 35 to 45% narrower than by G₀W₀ in our tests."], "structure": {"cell": {"a": 5.729, "b": 8.743, "c": 10.015, "alpha": 94.52, "beta": 98.27, "gamma": 100.32}, "sites": [["C", "1a", 0, 0, 0], ["C", "1a", 0.0087, 0.2859, 0.0339], ["C", "1a", 0.0257, 0.4142, 0.9404], ["C", "1a", 0.0922, 0.873, 0.9541], ["C", "1a", 0.1105, 0.151, 0.9823], ["C", "1a", 0.1568, 0.1125, 0.5477], ["C", "1a", 0.1598, 0.9767, 0.4709], ["C", "1a", 0.2935, 0.8955, 0.8901], ["C", "1a", 0.3143, 0.1738, 0.9194], ["C", "1a", 0.4047, 0.046, 0.8729], ["C", "1a", 0.5549, 0.5913, 0.5024], ["C", "1a", 0.565, 0.9139, 0.2467], ["C", "1a", 0.5636, 0.7735, 0.1739], ["C", "1a", 0.5857, 0.6866, 0.6401], ["C", "1a", 0.6083, 0.5808, 0.7536], ["C", "1a", 0.7628, 0.5051, 0.4947], ["C", "1a", 0.7642, 0.1255, 0.4273], ["C", "1a", 0.7628, 0.9841, 0.3474], ["C", "1a", 0.7623, 0.699, 0.195], ["C", "1a", 0.7811, 0.3988, 0.6076], ["C", "1a", 0.815, 0.4961, 0.7434], ["C", "1a", 0.9588, 0.1886, 0.5258], ["C", "1a", 0.96, 0.7662, 0.2893], ["C", "1a", 0.9639, 0.9079, 0.3686], ["H", "1a", 0.0105, 0.7562, 0.9712], ["H", "1a", 0.1145, 0.7101, 0.3055], ["H", "1a", 0.3024, 0.1635, 0.6288], ["H", "1a", 0.3134, 0.9199, 0.4882], ["H", "1a", 0.3651, 0.7952, 0.8567], ["H", "1a", 0.4023, 0.2912, 0.9071], ["H", "1a", 0.385, 0.506, 0.488], ["H", "1a", 0.4119, 0.9714, 0.2289], ["H", "1a", 0.4087, 0.718, 0.1002], ["H", "1a", 0.4323, 0.744, 0.6464], ["H", "1a", 0.4414, 0.4944, 0.7455], ["H", "1a", 0.5433, 0.6659, 0.4202], ["H", "1a", 0.5629, 0.0641, 0.8237], ["H", "1a", 0.6101, 0.181, 0.4074], ["H", "1a", 0.6172, 0.3092, 0.5976], ["H", "1a", 0.6368, 0.6463, 0.854], ["H", "1a", 0.7437, 0.4377, 0.3959], ["H", "1a", 0.7462, 0.7796, 0.6525], ["H", "1a", 0.7565, 0.5874, 0.1375], ["H", "1a", 0.8234, 0.2477, 0.0484], ["H", "1a", 0.8442, 0.9823, 0.0511], ["H", "1a", 0.9325, 0.5897, 0.5069], ["H", "1a", 0.9871, 0.5778, 0.7588], ["O", "1a", 0.1982, 0.5171, 0.9435], ["O", "1a", 0.8231, 0.392, 0.8501], ["O", "1a", 0.9832, 0.3234, 0.6091], ["Br", "1a", 0.1821, 0.374, 0.2174]], "relaxed_in": "r²SCAN+rVV10", "starting_structure": "a measured one from the Crystallography Open Database"}, "values": {"electron_mass_mₑ": 10, "electron_masses_by_direction_mₑ": {"at 4° from a": 4.3, "at 10° from the normal to the ab plane": 25, "at 15° from b": "over 50"}, "electron_density_of_states_mass_mₑ": 6.7, "effective_density_of_conduction_states_at_300_K_per_cm3": 4.4e+20, "conduction_bottom_at": "zone-boundary point k = (0, 0.5, 0)", "distance_to_the_next_conduction_band_eV": 0.38, "hole_mass_mₑ": 8.9, "hole_masses_by_direction_mₑ": {"along b": 4.8, "at 9° from the normal to the bc plane": 8.0, "normal to the ab plane": "over 50"}, "hole_density_of_states_mass_mₑ": 6.7, "effective_density_of_valence_states_at_300_K_per_cm3": 4.3e+20, "valence_top_at": "zone-boundary point k = (−0.5, 0.5, 0.5)", "distance_to_the_next_valence_band_eV": 0.55}, "ground_state": {"method": "r²SCAN+rVV10", "program": "dft", "energy_above_hull_meV_per_atom": 169, "magnetic_order": "none"}, "notes_on_the_results": {"notes": ["Electrons, whose edge lies at the zone-boundary point k = (0, 0.5, 0): 4.33 mₑ at 4° from a, 24.9 at 10° from the normal to the ab plane and 58 at 15° from b, with a harmonic mean of 10.4. Their density-of-states mass, with all bands and valleys, is 6.75 mₑ. At the edge's own wavevector, the next band lies 0.47 eV higher. Among the states within 0.1 eV of the edge, that vertical distance falls to about 0.38 eV.", "Holes, whose edge lies at the zone-boundary point k = (−0.5, 0.5, 0.5): 4.82 mₑ along b, 7.97 at 9° from the normal to the bc plane and 160 normal to the ab plane, with a harmonic mean of 8.85. Their density-of-states mass, with all bands and valleys, is 6.66 mₑ. At the edge's own wavevector, the next band lies 0.69 eV lower. Among the states within 0.1 eV of the edge, that vertical distance falls to about 0.55 eV.", "The remaining notes are on the crystal's structure and ground state.", "Its volume ends 6% smaller than in the measured structure from which it began. The calculation leaves out thermal and zero-point expansion."], "on_the_method": {"known_error": "We have no test on crystals of molecules or on bands as narrow as its electrons' and holes', whose masses depend strongly on the functional, and whose real carriers often hop as small polarons."}}, "run_times": {"this_property": ["r²SCAN+rVV10 single point with band energies, 4 runs (51 atoms, 20 k-points): from 36 s (bands at 58 k-points) to 70 s (bands at 320 k-points) on 16 vCPUs (AMD EPYC), summing to 3.5 min.", "BoltzTraP2, band interpolation and Boltzmann transport (51 atoms, 3 bands, 317 irreducible k-points): 3 s on 4 vCPUs (Intel Xeon).", "Together these used 57 vCPU-minutes."]}}